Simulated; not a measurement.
{"formula": "RuAuSb6", "space_group": "C2/m", "property": "plasma frequency and Fermi velocity", "method": {"name": "r²SCAN+rVV10", "program": "The DFT code and BoltzTraP2 26.3.1", "known_error": "In our tests on 28 metals, its plasma frequencies missed the measured ones by 13% in the median and were mostly too high, most of all in the magnets Fe and FeSn, at 1.7 and 2.6 times the measured."}, "notes": ["BoltzTraP2 interpolated the bands from 375 irreducible k-points. The sums over the Fermi surface are at 300 K, without spin–orbit coupling. The plasma frequency is Drude's, unscreened. All electrons are taken to have one mean free path λ, which isn't calculated. Correlations that make electrons heavier are left out."], "values": {"plasma_frequency_eV": 2.2, "rms_fermi_velocity_1e5_m_per_s": 3.27, "resistivity_times_mean_free_path_1e-16_ohm_m2": 36.2, "lowest_plasma_frequency_eV": 1.87, "highest_plasma_frequency_eV": 2.4, "resistivity_times_mean_free_path_along_best_axis_1e-16_ohm_m2": 31.3, "resistivity_times_mean_free_path_along_worst_axis_1e-16_ohm_m2": 48.4}, "structure": {"cell": {"a": 13.314, "b": 9.42, "c": 9.447, "beta": 134.45}, "sites": [["Ru", "4e", 0.25, 0.25, 0], ["Au", "4f", 0.25, 0.25, 0.5], ["Sb", "4i", 0.1436, 0, 0.2948], ["Sb", "4i", 0.1695, 0, 0.0164], ["Sb", "8j", 0.0098, 0.3474, 0.8541], ["Sb", "8j", 0.1516, 0.1569, 0.6622]], "relaxed_in": "r²SCAN+rVV10", "starting_structure": "a calculated one from the Alexandria database"}, "ground_state": {"method": "r²SCAN+rVV10", "program": "dft", "energy_above_hull_meV_per_atom": 19, "magnetic_order": "none"}, "notes_on_the_results": {"notes": ["The plasma frequency is 2.40 eV at 2° from the normal to the ab plane, 2.31 along b and 1.87 at 2° from a, with a root mean square of 2.20. On their own k-mesh, these sums have 0.46 states per eV and atom at the Fermi level.", "The resistivity times λ is 31.3 × 10⁻¹⁶ Ω m² at 10° from the normal to the ab plane, 33.1 along b and 48.4 at 10° from a, with a harmonic mean of 36.2."]}, "run_times": {"this_property": ["r²SCAN+rVV10 single point with band energies, 5 runs (16 atoms, 105 k-points): from 30 s (bands at 57 k-points) to 99 s (bands at 320 k-points) on 16 vCPUs, summing to 4.2 min.", "BoltzTraP2, band interpolation and Boltzmann transport, 3 runs (16 atoms, 5 bands): from 2 s (57 irreducible k-points) to 3 s (375 irreducible k-points) on 4 vCPUs (AMD EPYC), summing to 7 s.", "Together these used 68 vCPU-minutes."]}}